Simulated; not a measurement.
{"formula": "Ba2BiSb2", "space_group": "P4/mbm", "property": "plasma frequency and Fermi velocity", "method": {"name": "r²SCAN+rVV10", "program": "The DFT code and BoltzTraP2 26.3.1", "known_error": "In our tests on 28 metals, its plasma frequencies missed the measured ones by 13% in the median and were mostly too high, most of all in the magnets Fe and FeSn, at 1.7 and 2.6 times the measured."}, "notes": ["BoltzTraP2 interpolated the bands from 392 irreducible k-points. The sums over the Fermi surface are at 300 K, without spin–orbit coupling. The plasma frequency is Drude's, unscreened. All electrons are taken to have one mean free path λ, which isn't calculated. Correlations that make electrons heavier are left out."], "values": {"plasma_frequency_eV": 2.99, "rms_fermi_velocity_1e5_m_per_s": 4.64, "resistivity_times_mean_free_path_1e-16_ohm_m2": 27.9, "lowest_plasma_frequency_eV": 2.36, "highest_plasma_frequency_eV": 3.25, "resistivity_times_mean_free_path_along_best_axis_1e-16_ohm_m2": 25.2, "resistivity_times_mean_free_path_along_worst_axis_1e-16_ohm_m2": 35.4}, "structure": {"cell": {"a": 8.479, "c": 5.059}, "sites": [["Ba", "4g", 0.1776, 0.6776, 0], ["Bi", "2b", 0, 0, 0.5], ["Sb", "4h", 0.3767, 0.8767, 0.5]], "relaxed_in": "r²SCAN+rVV10", "starting_structure": "a calculated one from the Alexandria database"}, "ground_state": {"method": "r²SCAN+rVV10", "program": "dft", "energy_above_hull_meV_per_atom": 54, "magnetic_order": "none"}, "notes_on_the_results": {"notes": ["The plasma frequency is 3.25 eV in the ab plane and 2.36 along c, with a root mean square of 2.99. On their own k-mesh, these sums have 0.58 states per eV and atom at the Fermi level.", "The resistivity times λ is 25.2 × 10⁻¹⁶ Ω m² in the ab plane and 35.4 along c, with a harmonic mean of 27.9.", "The remaining notes are on the crystal's structure and ground state.", "The crystal lies 54 meV per atom above another structure of this formula, a measured one (COD 4311687) in space group Immm."]}, "run_times": {"this_property": ["r²SCAN+rVV10 single point with band energies, 7 runs (10 atoms, 128 k-points): from 6 s (bands at 74 k-points) to 35 s (bands at 320 k-points) on 16 vCPUs, summing to 2.3 min.", "BoltzTraP2, band interpolation and Boltzmann transport, 4 runs (10 atoms, 6 bands): from 2 s (33 irreducible k-points) to 5 s (74 irreducible k-points) on 4 vCPUs (Intel Xeon), summing to 14 s.", "Together these used 37 vCPU-minutes."]}}